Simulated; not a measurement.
{"title": "SiCl₂ leaving (*Si)SiHCl₂, on Si(111), with one H on each top Si atom", "sort": "elimination of a divalent product", "process": "chemical etching, by neutral molecules or atoms in a vacuum, with no ions, light or solvent", "equation": "(*Si)SiHCl₂ → *SiH + SiCl₂(g)", "notation": "A star marks an atom that is bound to the rest of the solid, a dot a dangling bond, and (g) one molecule or atom in the gas.", "surface": "Si(111), with one H on each top Si atom. In place of one H, a further Si atom with H, Cl and Cl was bound to the surface.", "series": [{"series": "A surface atom hands back one end group and leaves with two (the surface: Si(111), with one H on each top Si atom; the site: 1; the atom's end groups: HCl₂; the atom's bonds to the solid: 1; the added atom: Si)", "what_changes": "the group that moves", "here": "H"}, {"series": "A surface atom hands back one end group and leaves with two (the surface: Si(111), with one H on each top Si atom; the site: 1; the atom's bonds to the solid: 1; the added atom: Si; the group that moves: H)", "what_changes": "the atom's end groups", "here": "HCl₂"}], "method": {"slab": "The slab was cut from the bulk crystal, with 3 bilayers and an H-capped back. The lowest bilayer and its H are held. For this record DFT relaxed all but the 27 held atoms of the slab's 75 (Si₅₅H₁₈Cl₂), in a periodic cell of 11.53 by 11.53 Å at 120° (1.15 nm²) that is 25 Å high. The cell's sides and the held atoms' places were set beforehand, with our DFT code, another plane-wave PAW code.", "dft": "Plane-wave PAW DFT in VASP 6.6.1, with a cutoff of 500 eV, a 2×2 mesh of k-points shifted from Γ by 0.5 and 0.5 of a step, Gaussian smearing of 0.01 eV and a dipole correction. Each gas is one molecule in a box, at the same cutoff. The PAW datasets are VASP's Cl_h, H_GW and Si, whose projectors are applied in real space on slabs. Structures were converged on r²SCAN+rVV10's own forces, to 0.03 eV/Å unless a doubt says otherwise, by our optimiser, in which a learned potential only chooses the next point. Each energy is then a single point from a fresh start, with its total moment held at a whole number. Where a closed shell on a slab had orbitals that polarise easily, or a narrow gap, a start with opposed moments was tried too, and a triplet if that won, if the gap was narrow or, in r²SCAN+rVV10, if one atom had filled and empty levels close together. A molecule with a small gap was tried at other total moments. Other methods began from r²SCAN+rVV10's moments, and on a slab kept an open shell's total. The lowest state is given, and that search can miss a lower one. The values in HSE06-D3(BJ), rev-vdW-DF2 and RPBE are such single points on r²SCAN+rVV10's structures, and not those methods' own minima or saddles. RPBE has no dispersion term, so can put a state that dispersion binds, as it does a large adsorbed molecule, far too high. Short launches in RPBE start each run, seed its spins, and print the charges of r²SCAN+rVV10's orbitals, which they then hold still. Their energies and forces, of which VASP can warn, aren't used. HSE06's exact exchange is on VASP's coarser grid (PRECFOCK = Fast), which by an estimate puts about 1% of such cases off by 0.02 to 0.05 eV, or over 10% of a small value.", "search": "Paths were searched with the potential PET-MAD (PET-MAD-S 1.6, learned from r²SCAN without spin), with D3(BJ) added. From 1 choice of reacting atoms it relaxed 112 poses with the bonds half made, tried to climb from 19 of them to saddles, and drove the bonds from 10 other starts, and found 28 paths, repeats included. 4 of the lowest paths were then tried in DFT. The record gives the lowest, preferring those without side reactions. Each saddle has a negative curvature in DFT, and was followed down on both sides. A lower path, or another reaction altogether, may exist. Beside those counts, a second search from 39 new starts, with another learned potential, offered DFT two further paths. The path that is given came from it. The lowest product was also sought by a second search, from new starts.", "clusters": "A value “on a cluster” is the slab's in HSE06-D3(BJ), plus the named method's less HSE06-D3(BJ)'s on H10Cl2Si5, which is cut from each structure around the reacting atoms, with H on its 9 cut bonds. A gas is its own cluster. Those runs are PySCF's, all-electron and scalar-relativistic (X2C), with density fitting and no counterpoise correction. The functionals are in x2c-TZVPPall with added diffuse functions, and the VV10 and rVV10 terms are evaluated on densities that were converged without them. CCSD(T) is on restricted Hartree–Fock orbitals in x2c-TZVPPall, with a frozen core, and without the empty natural orbitals that MP2 and HSE06 hardly fill. MP2 adds those orbitals and the step to x2c-QZVPPall with diffuse functions, without extrapolating. Whatever the cluster leaves out, such as most of a molecule's binding by dispersion, stays the hybrid's. As a test of the cut, the change from r²SCAN+rVV10 to HSE06-D3(BJ) in the barrier differs by 0.03 eV between cluster and slab, or 1% of that value. In six steps of deposition, ωB97M-V's values on a cluster lay a mean 0.07 eV (6%) from its values on the whole slab in our DFT code, mostly binding more, and 0.19 eV (25%) for one adsorption.", "zero_point_terms": "They are harmonic, from the vibrations of 8 atoms at and around the reacting bonds, with all the others held. DFT's are from central differences of 0.03 Å, which soften the turning of an X–H, so that a free H₂'s or HF's reads up to about 200i cm⁻¹. "}, "known_errors": ["Against seven measured activation energies of eliminations from silanes, halodisilanes and germanes in the gas, r²SCAN+rVV10 with zero-point terms was off by 0.18 eV on average (8%), and missed our mark on the changes between like reactions (0.28 eV off, or about 100% of their mean size). On those molecules ωB97M-V (7%) and CCSD(T) (5%) met our marks. Taking SiF₂, SiCl₂, GeCl₂ or GeBr₂ out of a whole dimer on a perfect (100) terrace needed about twice the energy that their measured desorption temperatures imply (2.1 eV or 93% more, for an assumed prefactor of 10¹⁴ per second), which missed our mark, so a real face probably loses them by another route. These checks, and any counts of repeated searches, are from calculations in our DFT code, another code. The quickest 26 of 28 steps that were searched afresh in both codes had the same sort of outcome, though in one a search found only a part of the path. Their r²SCAN+rVV10 barriers and other energies differed by a mean 0.018 eV (under 2%), and by at most 0.05 eV but for two reaction energies (0.13 and 0.28 eV), whose searches probably found different products. The other 2 weren't compared.", "In a random 44 steps with a whole barrier, a harder search from another seed moved that by a mean 0.04 eV (3%), and lowered no highest saddle by over 0.05 eV, but in two it found only a barrier 0.3 or 0.5 eV (5 or 48%) higher. Of eight with a partial or stray path, it lowered one by 1.05 eV (75% of those barriers' mean). Of 11 with no barrier, it gave a saddle in one. ", "Energies are electronic ones, extrapolated to no smearing, with no zero-point, thermal or entropy terms and no spin–orbit coupling. They hold for this slab and coverage, and the slab's size wasn't varied for this case."], "reacting_bonds": {"mechanism_searched": "The reacting Si atom hands H to the Si atom below it, and leaves.", "site_and_mechanism": "directly", "bonds_to_form": ["Si46–H73"], "bonds_to_break": ["Si72–H73", "Si72–Si46"]}, "outcome": "One saddle was found on the path.", "values": [{"quantity": "barrier", "definition": "The energy of the saddle less that of the surface before the step. The path itself starts 0.04 eV above the latter, and no barrier between those two was calculated.", "eV": {"r²SCAN+rVV10": 1.97, "CCSD(T) on a cluster": 2.14, "HSE06-D3(BJ)": 2.01, "rev-vdW-DF2": 1.83, "RPBE": 1.81, "ωB97M-V on a cluster": 2.07}, "agreement": "The slab's 3 methods with dispersion span 0.18 eV, or 9% of r²SCAN+rVV10's value.", "zero_point_term_to_add_eV": {"r²SCAN+rVV10": -0.07}}, {"quantity": "reverse barrier", "definition": "The energy of the saddle less that of the path's end.", "eV": {"r²SCAN+rVV10": 0.33, "CCSD(T) on a cluster": 0.52, "HSE06-D3(BJ)": 0.42, "rev-vdW-DF2": 0.43, "RPBE": 0.46, "ωB97M-V on a cluster": 0.62}, "agreement": "The slab's 3 methods with dispersion span 0.10 eV, or 30% of r²SCAN+rVV10's value.", "zero_point_term_to_add_eV": {"r²SCAN+rVV10": -0.01}}, {"quantity": "largest rise", "definition": "Each method's own largest rise from one state to a later one, between the reactants and the products, among the states that it calculated. In r²SCAN+rVV10 it's from the surface before the step to the products apart.", "eV": {"r²SCAN+rVV10": 1.99, "CCSD(T) on a cluster": 2.14, "HSE06-D3(BJ)": 2.15, "rev-vdW-DF2": 1.83, "RPBE": 1.81, "ωB97M-V on a cluster": 2.07}, "agreement": "The slab's 3 methods with dispersion span 0.32 eV, or 16% of r²SCAN+rVV10's value.", "zero_point_term_to_add_eV": {"r²SCAN+rVV10": -0.07}}, {"quantity": "reaction energy", "definition": "The energy of the products apart less that of the surface before the step. It's negative where the step releases energy. The surface after is the lowest of 2 relaxed forms.", "eV": {"r²SCAN+rVV10": 1.99, "CCSD(T) on a cluster": 1.98, "HSE06-D3(BJ)": 2.15, "rev-vdW-DF2": 1.75, "RPBE": 1.1, "ωB97M-V on a cluster": 1.84}, "agreement": "The slab's 3 methods with dispersion agree on the sign, and span 0.40 eV, or 20% of r²SCAN+rVV10's value. RPBE, without dispersion, has the same sign as r²SCAN+rVV10.", "zero_point_term_to_add_eV": {"r²SCAN+rVV10": -0.07}}, {"quantity": "reaction energy before anything leaves", "definition": "The energy of the path's end less that of the surface before the step.", "eV": {"r²SCAN+rVV10": 1.64, "CCSD(T) on a cluster": 1.62, "HSE06-D3(BJ)": 1.59, "rev-vdW-DF2": 1.4, "RPBE": 1.35, "ωB97M-V on a cluster": 1.45}, "agreement": "The slab's 3 methods with dispersion agree on the sign, and span 0.24 eV, or 15% of r²SCAN+rVV10's value. RPBE, without dispersion, has the same sign as r²SCAN+rVV10.", "zero_point_term_to_add_eV": {"r²SCAN+rVV10": -0.06}}, {"quantity": "desorption energy of what leaves", "definition": "The energy of the products apart less that of the path's end. It includes the surface's relaxation afterwards, and no barrier to it was searched for.", "eV": {"r²SCAN+rVV10": 0.35, "CCSD(T) on a cluster": 0.36, "HSE06-D3(BJ)": 0.56, "rev-vdW-DF2": 0.35, "RPBE": -0.25, "ωB97M-V on a cluster": 0.39}, "agreement": "The slab's 3 methods with dispersion agree on the sign, and span 0.21 eV, or 60% of r²SCAN+rVV10's value. RPBE, without dispersion, has the opposite sign to r²SCAN+rVV10.", "zero_point_term_to_add_eV": {"r²SCAN+rVV10": -0.01}}], "rate_constants": {"about": "log₁₀ of rates in s⁻¹ over one saddle at one site, by harmonic transition-state theory. Each takes its method's energies, and r²SCAN+rVV10's quantum vibrations of the atoms that the zero-point terms cover, with those under 50 cm⁻¹ raised to that. The spread is that of the methods with dispersion. It isn't the whole error, since tunnelling, other paths, anharmonic motion and the other atoms' entropy are left out. None is given where a barrier is too low for the theory, or from a molecule that the method binds by under 3kT. They haven't been checked against measurements, and aren't rates of growth or etching.", "tables": [{"of": "From the surface before the step over the saddle.", "rates": [{"celsius": 25, "log10_per_second": {"r²SCAN+rVV10": -19.4, "CCSD(T) on a cluster": -22.4, "HSE06-D3(BJ)": -20.2, "rev-vdW-DF2": -17.0, "RPBE": -16.8, "ωB97M-V on a cluster": -21.1}, "spread_in_decades": 5.4}, {"celsius": 250, "log10_per_second": {"r²SCAN+rVV10": -5.5, "CCSD(T) on a cluster": -7.2, "HSE06-D3(BJ)": -6.0, "rev-vdW-DF2": -4.1, "RPBE": -4.0, "ωB97M-V on a cluster": -6.5}, "spread_in_decades": 3.1}, {"celsius": 600, "log10_per_second": {"r²SCAN+rVV10": 1.9, "CCSD(T) on a cluster": 0.9, "HSE06-D3(BJ)": 1.7, "rev-vdW-DF2": 2.7, "RPBE": 2.8, "ωB97M-V on a cluster": 1.3}, "spread_in_decades": 1.8}]}, {"of": "Backwards from the path's end over the saddle.", "rates": [{"celsius": 25, "log10_per_second": {"r²SCAN+rVV10": 6.7, "CCSD(T) on a cluster": 3.4, "HSE06-D3(BJ)": 5.1, "rev-vdW-DF2": 5.0, "RPBE": null, "ωB97M-V on a cluster": 1.7}, "spread_in_decades": 5.0}, {"celsius": 250, "log10_per_second": {"r²SCAN+rVV10": 8.9, "CCSD(T) on a cluster": 7.1, "HSE06-D3(BJ)": 8.0, "rev-vdW-DF2": 8.0, "RPBE": null, "ωB97M-V on a cluster": 6.1}, "spread_in_decades": 2.8}, {"celsius": 600, "log10_per_second": {"r²SCAN+rVV10": 10.1, "CCSD(T) on a cluster": 9.0, "HSE06-D3(BJ)": 9.6, "rev-vdW-DF2": 9.6, "RPBE": null, "ωB97M-V on a cluster": 8.5}, "spread_in_decades": 1.6}]}]}, "notes": ["A separate search over sites and conformers found no product of this equation alone that lies more than 0.05 eV below this path's."], "states": {"about": "All of these are r²SCAN+rVV10's, unless a key names another method. An atom's number is its place in the cell, and a bonded neighbour is any atom within about 1.3 times the sum of the covalent radii, which at a saddle can be a mere contact. Energies count from the surface before the step, with any arriving gas far away. An imaginary wavenumber is from DFT's curvature along a direction that the optimiser's model gave, so its size is roughly a lower limit. Stiff vibrations are the harmonic ones above 1300 cm⁻¹, of the atoms around the reacting bonds alone. A slab's gap and edges are those of the whole thin slab at its k-points, surface states and underside included, so they aren't the material's own. Those points omit Γ, so they can overstate even the slab's gap, and serve only to compare states. Where a molecule has no bound empty level, its LUMO is a state of its box. The dipole is the whole cell's, and is positive where its positive end is on top. Bader's charges are left out where their basins were doubtful, and on a slab with covalent bonds between like atoms, where their signs can mislead. Hirshfeld's are on another scale, and are usually several times smaller. ", "in_order": [{"state": "the surface before the step", "is": "a minimum", "energy_eV": 0.0, "lengths_Å": {"Si46–H73": 3.21, "Si72–H73": 1.48, "Si72–Si46": 2.34}, "stiff_vibrations_per_cm": [2220], "bonded_neighbours_Å": {"Si46": "Si72 2.34, Si37 2.35, Si45 2.35, Si43 2.35", "Si72": "H73 1.48, Cl75 2.05, Cl74 2.05, Si46 2.34", "H73": "Si72 1.48"}, "hirshfeld_charges_e": {"Si46": -0.01, "Si72": 0.26, "H73": -0.07}, "gap_eV": {"r²SCAN+rVV10": 1.43, "HSE06-D3(BJ)": 1.85}, "band_edges_from_the_vacuum_eV": {"r²SCAN+rVV10": {"highest_filled": -5.31, "lowest_empty": -3.88}, "HSE06-D3(BJ)": {"highest_filled": -5.57, "lowest_empty": -3.72}}, "dipole_e_Å": -0.16}, {"state": "the path's start", "is": "a minimum", "energy_eV": 0.04, "lengths_Å": {"Si46–H73": 3.22, "Si72–H73": 1.48, "Si72–Si46": 2.36}}, {"state": "the saddle", "is": "a saddle", "energy_eV": 1.97, "lengths_Å": {"Si46–H73": 1.84, "Si72–H73": 1.65, "Si72–Si46": 2.36}, "angles_deg": {"Si72–H73–Si46": 85, "Si72–Si46–H73": 44}, "imaginary_wavenumber_per_cm": 334, "stiff_vibrations_per_cm": [1520], "bonded_neighbours_Å": {"Si46": "H73 1.84, Si37 2.34, Si43 2.35, Si72 2.36, Si45 2.38", "Si72": "H73 1.65, Cl74 2.07, Cl75 2.07, Si46 2.36", "H73": "Si72 1.65, Si46 1.84"}, "hirshfeld_charges_e": {"Si46": 0.06, "Si72": 0.18, "H73": -0.06}, "gap_eV": {"r²SCAN+rVV10": 1.4, "HSE06-D3(BJ)": 1.82}, "dipole_e_Å": -0.25}, {"state": "the path's end", "is": "a minimum", "energy_eV": 1.64, "lengths_Å": {"Si46–H73": 1.53, "Si72–H73": 2.02, "Si72–Si46": 3.08}, "stiff_vibrations_per_cm": [1948], "bonded_neighbours_Å": {"Si46": "H73 1.53, Si45 2.34, Si37 2.35, Si43 2.35", "Si72": "Cl74 2.10, Cl75 2.10", "H73": "Si46 1.53"}, "hirshfeld_charges_e": {"Si46": 0.07, "Si72": 0.24, "H73": -0.07}, "gap_eV": {"r²SCAN+rVV10": 1.43, "HSE06-D3(BJ)": 1.85}, "dipole_e_Å": -0.33}, {"state": "the surface after the step", "is": "a minimum", "lengths_Å": {"Si46–H73": 1.5}, "stiff_vibrations_per_cm": [2146], "bonded_neighbours_Å": {"Si46": "H73 1.50, Si45 2.35, Si37 2.35, Si43 2.35", "H73": "Si46 1.50"}, "hirshfeld_charges_e": {"Si46": 0.06, "H73": -0.07}, "gap_eV": {"r²SCAN+rVV10": 1.43, "HSE06-D3(BJ)": 1.85}, "band_edges_from_the_vacuum_eV": {"r²SCAN+rVV10": {"highest_filled": -5.05, "lowest_empty": -3.62}, "HSE06-D3(BJ)": {"highest_filled": -5.27, "lowest_empty": -3.42}}, "dipole_e_Å": 0.0}, {"state": "the leaving gas", "is": "a molecule of SiCl₂", "bonded_neighbours_Å": {"Si72": "Cl75 2.08, Cl74 2.08"}, "hirshfeld_charges_e": {"Si72": 0.26}, "homo_lumo_gap_eV": {"r²SCAN+rVV10": 3.3, "HSE06-D3(BJ)": 4.11}}]}, "structures": {"about": "Positions in Å of the reacting groups and the atoms that hold them, with the vacuum along +z. The minima and saddles are r²SCAN+rVV10's. The slab is periodic in its plane, so two bonded atoms may be printed a cell apart.", "the path's start": "Si37 5.78 5.55 13.80; Si43 1.91 5.55 13.80; Si45 3.85 2.22 13.77; Si46 3.84 4.44 14.55; Si72 3.84 4.21 16.90; H73 3.86 2.80 17.33; Cl74 5.48 5.11 17.76; Cl75 2.18 5.06 17.76", "the saddle": "Si37 5.81 5.57 13.78; Si43 1.90 5.56 13.77; Si45 3.85 2.23 13.76; Si46 3.86 4.49 14.50; Si72 3.86 5.19 16.75; H73 4.04 3.67 16.14; Cl74 5.58 5.14 17.89; Cl75 2.27 4.72 17.97", "the path's end": "Si37 5.79 5.56 13.80; Si43 1.91 5.56 13.80; Si45 3.85 2.19 13.73; Si46 3.85 4.41 14.46; Si72 3.84 5.88 17.16; H73 3.85 4.25 15.97; Cl74 5.50 5.05 18.14; Cl75 2.24 5.01 18.19"}, "run_times": ["relaxations with the learned potential PET-MAD and D3(BJ) (75 atoms): 35 s on 8 vCPUs (AMD EPYC).", "search for the step's paths with the learned potential PET-MAD and D3(BJ) (75 atoms): 2,100 s on 16 vCPUs (AMD EPYC).", "starts for a second search with the learned potential PET-MAD and D3(BJ) (75 atoms): 438 s on 8 vCPUs (AMD EPYC).", "searches for saddles and their ends with a learned potential, and not DFT (75 atoms): 22 s on one shared H100.", "single points on a second search's paths with the learned potential PET-MAD and D3(BJ) (75 atoms): 38 s on 4 vCPUs (AMD EPYC).", "search for the lowest product with the learned potential PET-MAD and D3(BJ) (75 atoms): 158 s on 16 vCPUs (AMD EPYC).", "first guesses at the step's saddles with the learned potential PET-MAD and D3(BJ) (75 atoms): 329 s on 16 vCPUs (AMD EPYC).", "relaxations with a learned potential, and not DFT (72 atoms): 8 s on one shared H100.", "checks of the proposed structures with the learned potential PET-MAD and D3(BJ) (75 atoms): 17 s on 8 vCPUs (AMD EPYC).", "single points of a molecule or a capped cluster in HSE06-D3(BJ), ωB97M-V, r²SCAN+rVV10, in a triple-zeta basis, in PySCF, 5 runs (3 to 17 atoms): 17 to 131 s each on 8 vCPUs (Intel Xeon).", "CCSD(T) of a molecule or a capped cluster in a triple-zeta basis, with MP2 in a quadruple-zeta one, in PySCF, 3 runs (17 atoms): 287 to 370 s each on 16 vCPUs (AMD EPYC).", "CCSD(T) of a molecule or a capped cluster in a triple-zeta basis, with MP2 in a quadruple-zeta one, in PySCF, 2 runs (3 to 14 atoms): 14 to 59 s each on 8 vCPUs (Intel Xeon)."]}